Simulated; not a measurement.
{"formula": "LaNi10Si2", "space_group": "P4/nmm", "property": "relaxed structure and formation energy", "method": {"name": "r²SCAN", "program": "dft", "known_error": "On magnetic metals in our tests, it missed measured formation enthalpies by 0.08 eV per atom and volumes by 2% on average. Its competing phases and elements may have used any of our builds. Put on one zero, their energies agreed within 0.13 meV per atom in nine of ten, but about one magnetic run in fifty ended in another state."}, "notes": ["A learned potential took the relaxation's first steps, and DFT finished it. No distortion of lower symmetry was looked for, except any that an order of spins or orbitals brings, so the crystal may be unstable against one.", "The hull is built from a list of measured and predicted phases of these elements, in the same method. Most of those were relaxed by a learned potential and then loosely by DFT, which in a few left the potential's cell as it was.", "In our tests the cohesive energies of 22 transition metals missed by 0.4 eV per atom on average, and a compound carries its elements' errors in proportion.", "The states at the Fermi level are averaged over about 0.1 eV.", "A label such as Ni1 counts that element's sites, in the structure's order.", "The formation energy is relative to double hcp La, ferromagnetic fcc Ni and diamond Si.", "Our list of phases has no other structure of this formula, so none was compared."], "caution": "Some of these results are doubtful; see the notes after them.", "values": {"formation_energy_eV_per_atom": -0.357, "energy_above_hull_meV_per_atom": 42, "cohesive_energy_eV_per_atom": 4.96, "band_gap_eV": 0.0, "states_at_fermi_level_per_eV_per_atom": 0.57, "unenhanced_sommerfeld_coefficient_mJ_per_K2_per_mol_of_atoms": 1.35, "density_g_per_cm3": 8.23, "volume_Å3_per_atom": 12.13, "magnetic_order": "antiferromagnetic", "kind_of_order_is_decided_in_this_method": false, "net_moment_μB_per_formula_unit": 0.0, "dimensions_of_bonding": 3, "is_polar": false, "nearest_neighbours_Å": {"Ni–Si": 2.31, "Ni–Ni": 2.37, "La–Ni": 2.93}, "neighbours": {"La": "16 Ni at 2.93 to 3.08 Å and 4 Si at 3.22 Å", "Ni1": "2 Si at 2.33 Å, 8 Ni (4 at 2.43 and 4 at 2.48 Å) and 2 La at 3.07 Å", "Ni2": "2 Si at 2.31 Å, 8 Ni at 2.43 to 2.74 Å and 2 La at 2.97 and 3.08 Å", "Ni3": "9 Ni at 2.37 to 2.73 Å, 2 Si at 2.56 Å and 1 La at 2.93 Å", "Si": "10 Ni (4 at 2.31, 2 at 2.33 and 4 at 2.56 Å) and 2 La at 3.22 Å [icosahedron]"}, "lowest_mixture_of_other_formulas": [{"formula": "LaNi9Si2", "space_group": "I4_1/amd", "share_of_atoms": 0.923, "formation_energy_eV_per_atom": -0.432, "structure_is_from": "the Materials Project"}, {"formula": "Ni", "share_of_atoms": 0.077}], "energy_above_that_mixture_meV_per_atom": 42}, "structure": {"origin_choice": 2, "cell": {"a": 8.235, "c": 4.651}, "sites": [["La", "2c", 0.25, 0.25, 0.2062], ["Ni", "4d", 0, 0, 0], ["Ni", "8i", 0.25, 0.015, 0.7227], ["Ni", "8i", 0.25, 0.6061, 0.2314], ["Si", "4e", 0, 0, 0.5]], "relaxed_in": "r²SCAN", "before_relaxation": {"source": "a guess, made by putting other elements into another crystal's structure, and relaxing or resizing it with learned potentials", "space_group": "P4/nmm", "origin_choice": 2, "cell": {"a": 8.2, "c": 4.671}, "sites": [["La", "2c", 0.25, 0.25, 0.2076], ["Ni", "4d", 0, 0, 0], ["Ni", "8i", 0.25, 0.0156, 0.7223], ["Ni", "8i", 0.25, 0.6057, 0.2281], ["Si", "4e", 0, 0, 0.5]]}}, "notes_on_the_results": {"notes": ["The relaxed crystal is itself among the listed phases, one built by analogy with a form of TbNi₁₀Si₂.", "The magnetic order is undecided, since the lowest states are too close to rank with confidence. DFT often gives a metal weak moments that the real one lacks, so this one's may not be real."]}, "run_times": {"relaxation_and_ground_state": ["The learned potential PET-OMat, first guess at the structure, which DFT may not use (26 atoms): 8 s on 4 vCPUs (AMD EPYC).", "r²SCAN single point, 2 runs (26 atoms): 25 s (108 k-points, light settings) and 60 s (45 k-points, spin-polarised) on 4 vCPUs (Intel Xeon).", "r²SCAN single point, 37 runs (spin-polarised): from 13 s to 3.6 min (both of those: 26 atoms, 108 k-points, light settings) on 16 vCPUs, summing to 38 min.", "r²SCAN relaxation, 2 runs (26 atoms, spin-polarised, 5 steps): 72 s (128 k-points) and 3.0 min (300 k-points) on 16 vCPUs (Intel Xeon).", "r²SCAN single point, 10 runs (spin-polarised, light settings): from 8.6 min to 31 min (both of those: 26 atoms, 108 k-points) on 16 vCPUs (Intel Xeon), summing to 3.0 h.", "r²SCAN single point with band energies (26 atoms, 300 k-points, bands at 98 k-points, spin-polarised): 3.0 min on 16 vCPUs (Intel Xeon).", "Together these used 60 vCPU-hours."]}}